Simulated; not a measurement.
{"formula": "ZnMn2O4", "space_group": "I4_1/amd", "property": "orbital make-up of the electronic states", "method": {"name": "r²SCAN+U (U = 1.7 eV on Mn), with Löwdin's projections of the states", "program": "our DFT code", "known_error": "In our tests on eleven compounds of Cr to Ni, VASP's U, which acts on other orbitals than our DFT code's, gave the d states 1 to 9 points more of the valence edge, in one made the lowest empty state another band's, and moved the d states' centre up by up to 0.4 eV and the anion's p down by up to 0.6 in the five where those were compared, while another choice of orbitals often changes a share by 10 to 60% of itself."}, "notes": ["Our DFT code projects the states on free atoms' orbitals, made orthogonal by Löwdin's method, and our own script averages over energy, so counts and shares are approximate.", "A shell's centre is the mean energy of the middle 80% of its filled states, over all its element's atoms, and its marks are the means around their 10% and 90% points. Its count includes its share of the bonds, so a formally empty shell has one too.", "What a shell has below the lowest energy that is counted, as in the 2s bands of N, O and F, is left out, so its count can be short.", "In our tests against measurement (in arXiv:1505.05245 and arXiv:2007.11150), r²SCAN put the d states of Zn and Cd 1.6 to 3.2 eV too high.", "Energies are from the valence-band top, and states are counted down to −12 eV, or −17 for Zn 3d. A shell may have gaps between its marks, so its centre is a mean and needn't be a level. Weight in a distant band can pull a mark far out, and the centre too.", "The U lowers the filled states of the shell that it acts on and raises the empty ones, so these figures depend on its size.", "The shares of the highest filled and the lowest empty state are means over any states that are degenerate with them. Those within 0.3 eV can differ, since a flatter band nearby can outweigh that state.", "The rest of the states lies in shells that aren't named, such as most elements' outer s, or in no orbital, as between the atoms. Most metals' empty p shells aren't projected on, so their neighbours' counts and shares take in part of that weight.", "The remaining notes are on the crystal's structure and ground state.", "In our tests on oxides, the gap in r²SCAN with a U missed measured ones by 0.5 eV on average, and was about as often too wide as too narrow.", "r²SCAN+U can choose the wrong magnetic order, or give one to a crystal that really has none."], "caution": "The crystal's structure or ground state is in some doubt; see the notes after the results.", "structure": {"origin_choice": 2, "cell": {"a": 5.721, "c": 9.265}, "sites": [["Zn", "4a", 0, 0.75, 0.125], ["Mn", "8d", 0, 0, 0.5], ["O", "16h", 0, 0.0237, 0.2546]], "relaxed_in": "r²SCAN+U (U = 1.7 eV on Mn)", "starting_structure": "a calculated one from the Materials Project"}, "values": {"filled_shells": {"Zn 3d": {"electrons_per_atom": 9.9, "centre_eV": -5.29, "lower_mark_eV": -6.3, "upper_mark_eV": -3.1}, "Mn 3d": {"electrons_per_atom": 4.9, "centre_eV": -3.71, "lower_mark_eV": -6.2, "upper_mark_eV": -1.1}, "O 2p": {"electrons_per_atom": 5.2, "centre_eV": -3.79, "lower_mark_eV": -6.3, "upper_mark_eV": -1.5}}, "shares_within_0.3_eV_of_the_valence_band_top_percent": {"O 2p": 53, "Mn 3d": 41, "Zn 3d": 2, "the rest": 4}, "shares_within_0.3_eV_of_the_conduction_band_bottom_percent": {"Mn 3d": 55, "O 2p": 33, "Zn 3d": 1, "the rest": 11}, "shares_of_the_highest_filled_state_percent": {"O 2p": 58, "Mn 3d": 38, "Zn 3d": 2, "the rest": 3}, "shares_of_the_lowest_empty_state_percent": {"Mn 3d": 55, "O 2p": 30, "Zn 3d": 1, "the rest": 14}}, "ground_state": {"method": "r²SCAN+U", "program": "our DFT code", "energy_above_hull_meV_per_atom": 0, "magnetic_order": "antiferromagnetic"}, "notes_on_the_results": {"notes": ["The remaining notes are on the crystal's structure and ground state.", "The crystal's relaxation began in space group C2/m with 14 atoms in the primitive cell, and ended within 0.03 Å of the higher symmetry of space group I4_1/amd.", "In its magnetic order, a distortion strains the crystal by up to 0.4%, which is averaged out in the structure that is given.", "The electrons with a U may settle in several states, and this is the lowest that a search found in this cell."]}, "run_times": {"this_property": ["Our DFT code, r²SCAN+U single point with density of states (14 atoms, 6×6×6 k-mesh, 12×12×12 k-mesh for the density of states, spin-polarised): 60 s on 16 vCPUs (AMD EPYC)."]}}